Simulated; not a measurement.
{"formula": "Ca3AlP3", "space_group": "Pnma", "property": "point defect", "of": {"defect": "Ca vacancy", "site": ["Ca", "4c", 0.3548, 0.25, 0.001]}, "method": {"name": "HSE06 supercell at one k-point, with the atoms held where r²SCAN left them after a search in PBEsol, and corrected for its size", "program": "VASP 6.6.1, with our DFT code for the band gap and the permittivities, and pydefect 0.10.1 for the correction", "known_error": "This sort of defect wasn't checked systematically, but donors' levels deeper than 0.1 eV were 0.3 eV from measured ones on average, and anion vacancies' 0.5 eV; it binds localised holes less deeply than our study in r²SCAN, by up to 2 eV in the widest gaps."}, "notes": ["At a charge of 0 or above, the vacancy's holes can bond the anions around it in many ways. So further starting structures brought those anions together, or moved one towards the empty site. The most promising new structures, if any, were also relaxed in r²SCAN, and count where it finds them clearly lower. A still lower one isn't ruled out.", "Only the nearest neighbours are listed, so longer bonds may be left out.", "The remaining notes are on the crystal's structure and ground state.", "The gap in r²SCAN is typically 20 to 30% too narrow, by our tests."], "caution": "Some of these results are doubtful; see the notes after them.", "values": {"host_band_gap_eV": 1.56, "stable_charges": [2, -1, -2], "further_charges_may_be_stable": true, "transition_levels": [{"charges": "+2/-1", "above_valence_band_eV": 0.36, "below_conduction_band_eV": 1.2}, {"charges": "-1/-2", "above_valence_band_eV": 0.38, "below_conduction_band_eV": 1.18}]}, "structure": {"cell": {"a": 11.985, "b": 4.072, "c": 13.081}, "sites": [["Ca", "4c", 0.0716, 0.25, 0.1043], ["Ca", "4c", 0.2732, 0.25, 0.2902], ["Ca", "4c", 0.3548, 0.25, 0.001], ["Al", "4c", 0.0568, 0.25, 0.7027], ["P", "4c", 0.0414, 0.25, 0.3506], ["P", "4c", 0.0976, 0.25, 0.8822], ["P", "4c", 0.24, 0.25, 0.6271]], "relaxed_in": "r²SCAN", "starting_structure": "a calculated one from the Alexandria database"}, "ground_state": {"method": "r²SCAN", "program": "our DFT code", "energy_above_hull_meV_per_atom": 0, "magnetic_order": "none"}, "notes_on_the_results": {"notes": ["Charges from +4 to −2 were calculated, in a supercell of 84 atoms whose images lie 12.0 Å apart. There, at one mean-value k-point, away from Γ, VASP relaxed 44 defect structures with PBEsol, and then, with r²SCAN, the best at each charge that the defect held. A relaxation stops, often at its first step in the second functional, once it is predicted to gain under 4 meV more in the first or 8 meV in the second, and that gain is counted. One that runs out of steps may have up to 50 meV left. The size correction (after Kumagai and Oba) uses a static permittivity of 15.0 to 16.9 by axis. Of three sites it is on the one that is lowest at a charge of −2, by 0.02 and 0.61 eV in PBEsol. Its other charges were started only there, and on another site its levels may differ.", "VASP then ran HSE06 on five of the defect's structures and on the perfect cell, with the atoms held. Those are the states that were stable in r²SCAN or might become so, and the hybrid hasn't tested any other charge. The valence-band top is the perfect cell's highest level, moved by r²SCAN's step from its k-point to the true top, and the gap of 1.6 eV is HSE06's by our DFT code.", "As the Fermi level rises through the gap, the defect's charge goes from +2 to −1, then −2. (+2/−1) lies 0.36 eV above the valence-band top and 1.20 eV below the conduction-band bottom. It takes more than one electron at once (negative U), and there the charge +1 lies 0.21 eV higher and 0 lies 0.17 eV higher. (−1/−2) lies 0.38 eV above the valence-band top and 1.18 eV below the conduction-band bottom.", "Counting from the valence-band top, the study from r²SCAN's energies, in the same gap, has (+2/−1) unsettled at 0.29 eV; (−1/−2) at 0.50 eV. That study's energy at a charge of −1 isn't plain r²SCAN's, whose self-interaction tends to spread a carrier. The trapped hole's energy is taken from its orbital, as calculated in the same structure without that carrier. Not all of that study's levels are settled.", "At a charge of −2, its 6 nearest P (at first 2.86 to 3.45 Å away) move about 0.1 Å outwards. At a charge of −1, with one unpaired electron and 55% of the atoms' spin on one P, its 6 nearest P (at first 2.86 to 3.45 Å away) move about 0.1 Å outwards. At a charge of +2, one P atom nearby moves 2.6 Å towards the site, and then has 2 P at 2.25 Å.", "With self-interaction taken out, the study in r²SCAN traps a hole 0.50 eV from the valence-band top, at a charge of −1. Methods can differ by half an eV or more on such a carrier, even on one structure.", "The study in r²SCAN has these doubts, which the hybrid hasn't tested. With the Fermi level at the valence-band top, Al on Ca's site and a distant vacancy of Al together cost 0.6 eV less, so there this vacancy may turn into such a pair.", "The remaining notes are on the crystal's structure and ground state.", "Learned potentials relaxed some other structures of this formula and put them higher, and DFT didn't calculate them, so one may still be lower."]}, "run_times": {"this_property": ["Our DFT code, r²SCAN single point (28 atoms, 20 k-points): 18 s on 4 vCPUs (AMD EPYC).", "Our DFT code, HSE06 single point (28 atoms, 24 k-points): 2.5 min on 32 vCPUs (AMD EPYC).", "Our DFT code, r²SCAN single point with band energies (28 atoms, 32 k-points, bands at 4 k-points): 25 s on 4 vCPUs (AMD EPYC).", "Our DFT code, r²SCAN DFPT Γ-point phonons, permittivity and Born charges with their ground state (28 atoms, 40 k-points, further k-points of its own for the field's response): 2.8 min on 16 vCPUs (AMD EPYC).", "pydefect, finite-size charge corrections, 50 runs: 2 to 5 s each on 4 vCPUs, summing to 2.3 min.", "Its runs, timed or not, include those on the perfect crystal, and the semilocal search for the defect's structures."]}}